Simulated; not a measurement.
{"formula": "RhPd4Pt3", "space_group": "Pmm2", "property": "plasma frequency and Fermi velocity", "method": {"name": "r²SCAN", "program": "The DFT code and BoltzTraP2 26.3.1", "known_error": "In our tests on 28 metals, its plasma frequencies missed the measured ones by 13% in the median and were mostly too high, most of all in the magnets Fe and FeSn, at 1.7 and 2.6 times the measured."}, "notes": ["BoltzTraP2 interpolated the bands from 5279 irreducible k-points. The sums over the Fermi surface are at 300 K, without spin–orbit coupling. The plasma frequency is Drude's, unscreened. All electrons are taken to have one mean free path λ, which isn't calculated. Correlations that make electrons heavier are left out.", "These are the figures of the magnetic order that is given, and can change much with that order.", "The remaining notes are on the crystal's structure and ground state.", "The magnetic orders were compared without spin–orbit coupling, which is strong on Rh, and can change which is lowest.", "r²SCAN can give a metal moments that are too large, or that the real one lacks, and can choose the wrong order."], "values": {"plasma_frequency_eV": 5.84, "rms_fermi_velocity_1e5_m_per_s": 3.84, "resistivity_times_mean_free_path_1e-16_ohm_m2": 7.01, "lowest_plasma_frequency_eV": 4.95, "highest_plasma_frequency_eV": 6.71, "resistivity_times_mean_free_path_along_best_axis_1e-16_ohm_m2": 5.17, "resistivity_times_mean_free_path_along_worst_axis_1e-16_ohm_m2": 10.1, "spin_polarisation_of_current_percent": 16}, "structure": {"cell": {"a": 2.749, "b": 3.949, "c": 11.026}, "sites": [["Rh", "1a", 0, 0, 0], ["Pd", "1a", 0, 0, 0.249], ["Pd", "1a", 0, 0, 0.5011], ["Pd", "1d", 0.5, 0.5, 0.6262], ["Pd", "1d", 0.5, 0.5, 0.8779], ["Pt", "1a", 0, 0, 0.753], ["Pt", "1d", 0.5, 0.5, 0.1232], ["Pt", "1d", 0.5, 0.5, 0.3751]], "relaxed_in": "r²SCAN", "starting_structure": "a calculated one from the Alexandria database"}, "ground_state": {"method": "r²SCAN", "program": "dft", "energy_above_hull_meV_per_atom": 20, "magnetic_order": "ferromagnetic"}, "notes_on_the_results": {"notes": ["The plasma frequency is 6.71 eV along a, 5.71 along b and 4.95 along c, with a root mean square of 5.84.", "The resistivity times λ is 5.17 × 10⁻¹⁶ Ω m² along a, 7.34 along b and 10.1 along c, with a harmonic mean of 7.01.", "The mean plasma frequency is 4.44 eV for the majority spin and 3.79 eV for the minority spin, which add in squares. In these sums the two spins have 0.44 and 0.88 states per eV and atom, with root-mean-square velocities of 5.04 and 3.06 × 10⁵ m/s. With one relaxation time, the current's spin polarisation is 16%, in favour of the majority spin."]}, "run_times": {"this_property": ["r²SCAN single point with band energies, 25 runs (8 atoms, 792 k-points, spin-polarised): from 32 s (bands at 118 k-points) to 79 s (bands at 439 k-points) on 16 vCPUs (AMD EPYC), summing to 23 min.", "BoltzTraP2, band interpolation and Boltzmann transport, 4 runs (8 atoms): from 29 s (30 bands, 118 irreducible k-points) to 65 s (31 bands, 1,986 irreducible k-points) on 4 vCPUs (AMD EPYC), summing to 3.0 min.", "BoltzTraP2, band interpolation and Boltzmann transport (8 atoms, 32 bands, 5,279 irreducible k-points): 2.1 min on 32 vCPUs (AMD EPYC).", "Together these used 7.5 vCPU-hours."]}}